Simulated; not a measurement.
{"formula": "Cd2CP2O6Cl2·5H2O", "space_group": "P-1", "property": "relaxed structure and formation energy", "method": {"name": "r²SCAN+rVV10", "program": "dft", "known_error": "On molecular and organic crystals with hydrogen in our tests, none with a Hubbard U, it put 14 formation energies 0.1 eV per atom below their measured enthalpies, and made volumes 5% too small, on average. Its competing phases and elements may have used any of our builds. Put on one zero, their energies agreed within 0.13 meV per atom in nine of ten, but about one magnetic run in fifty ended in another state."}, "notes": ["The hull is built from a list of measured and predicted phases of these elements, in the same method. Most of those were relaxed by a learned potential and then loosely by DFT, which in a few left the potential's cell as it was.", "The formation energy leaves out zero-point energy, which matters with so much hydrogen.", "A label such as Cd1 counts that element's sites, in the structure's order.", "Our list of phases has no other structure of this formula, so none was compared.", "The gap in r²SCAN+rVV10 is typically 20 to 30% too narrow, by our tests."], "values": {"formation_energy_eV_per_atom": -1.316, "energy_above_hull_meV_per_atom": 144, "cohesive_energy_eV_per_atom": 3.99, "band_gap_eV": 4.49, "gap_is_direct": false, "least_direct_gap_eV": 4.53, "density_g_per_cm3": 3.03, "volume_Å3_per_atom": 10.87, "magnetic_order": "none", "dimensions_of_bonding": 2, "is_polar": false, "nearest_neighbours_Å": {"H–O": 0.97, "P–O": 1.52, "C–Cl": 1.79, "Cd–O": 2.2}, "neighbours": {"Cd1": "6 O (3 at 2.28, 2 at 2.30 and 1 at 2.33 Å)", "Cd2": "5 O at 2.20 to 2.38 Å and 1 Cl at 2.93 Å [CdO₅Cl octahedron, angles 71 to 126°]", "H1, H2, H3, H6 and H9": "1 O at 0.99 to 1.00 Å, facing 1 O at 1.66 to 1.74 Å (O–H···O 165 to 174°)", "H4": "1 O at 0.97 Å, facing 1 Cl at 2.66 Å (O–H···Cl 156°)", "H5, H7, H8 and H10": "1 O at 0.98 Å, facing 1 O at 1.80 to 1.85 Å (O–H···O 151 to 175°)", "C": "2 Cl at 1.79 and 1.80 Å and 2 P at 1.86 and 1.87 Å", "P1 and P2": "3 O at 1.52 to 1.54 Å and 1 C at 1.86 to 1.87 Å", "O1, O2, O8, O9 and O10": "1 P at 1.52 to 1.53 Å and 1 Cd at 2.20 to 2.30 Å (P–O–Cd 120 to 139°)", "O3, O5, O7 and O11": "2 H at 0.98 to 0.99 Å (104 to 108° apart) and 1 Cd at 2.28 to 2.33 Å", "O4": "1 P at 1.54 Å and 2 Cd at 2.24 and 2.38 Å", "O6": "2 H at 0.97 and 1.00 Å (108° apart)", "Cl1": "1 C at 1.80 Å and 1 Cd at 2.93 Å (C–Cl–Cd 88°)", "Cl2": "1 C at 1.79 Å"}, "shortest_distances_of_other_pairs_Å": {"Cd–Cd": 3.62}, "lowest_mixture_of_other_formulas": [{"formula": "Cd(H2PO4)2·2H2O", "space_group": "P2_1/c", "share_of_atoms": 0.75, "formation_energy_eV_per_atom": -1.591, "structure_is_from": "the Materials Project"}, {"formula": "CdCl2", "space_group": "R-3m", "share_of_atoms": 0.107, "formation_energy_eV_per_atom": -1.429, "structure_is_from": "the Materials Project"}, {"formula": "H2O", "space_group": "R-3", "share_of_atoms": 0.107, "formation_energy_eV_per_atom": -1.067, "structure_is_from": "the Materials Project"}, {"formula": "C", "share_of_atoms": 0.036}], "energy_above_that_mixture_meV_per_atom": 144}, "measured": ["Measured at 120 K: a = 5.655 Å, b = 9.529 Å, c = 12.369 Å, α = 78.06°, β = 82.53° and γ = 75.00° (Kontturi et al., Inorganic Chemistry, 2005; COD 4308956). The relaxed volume is 3.1% smaller. In the measured cell, the relaxed fractional coordinates put every atom within 0.30 Å of its measured place.", "Measured: volume 11.21 Å³/atom (120 K, diffraction)."], "structure": {"cell": {"a": 5.639, "b": 9.442, "c": 12.225, "alpha": 77.09, "beta": 82.26, "gamma": 74.2}, "sites": [["Cd", "2i", 0.1321, 0.079, 0.2514], ["Cd", "2i", 0.2594, 0.3931, 0.9234], ["H", "2i", 0.0642, 0.8267, 0.963], ["H", "2i", 0.1267, 0.175, 0.6141], ["H", "2i", 0.2469, 0.7428, 0.8771], ["H", "2i", 0.2065, 0.279, 0.5023], ["H", "2i", 0.2229, 0.8541, 0.5644], ["H", "2i", 0.2656, 0.0493, 0.4639], ["H", "2i", 0.3798, 0.7954, 0.6703], ["H", "2i", 0.3912, 0.9376, 0.8793], ["H", "2i", 0.4565, 0.91, 0.4242], ["H", "2i", 0.5179, 0.0621, 0.8942], ["C", "2i", 0.159, 0.5574, 0.265], ["P", "2i", 0.1351, 0.7515, 0.1807], ["P", "2i", 0.3021, 0.401, 0.1889], ["O", "2i", 0.0463, 0.232, 0.9063], ["O", "2i", 0.0395, 0.8547, 0.2644], ["O", "2i", 0.1432, 0.8434, 0.8852], ["O", "2i", 0.1216, 0.421, 0.0998], ["O", "2i", 0.2133, 0.8154, 0.6454], ["O", "2i", 0.2402, 0.1771, 0.5443], ["O", "2i", 0.2802, 0.9641, 0.4265], ["O", "2i", 0.3218, 0.2561, 0.2751], ["O", "2i", 0.3917, 0.759, 0.1272], ["O", "2i", 0.4463, 0.5789, 0.8639], ["O", "2i", 0.4498, 0.0411, 0.1166], ["Cl", "2i", 0.1509, 0.4579, 0.6873], ["Cl", "2i", 0.3171, 0.5311, 0.3886]], "relaxed_in": "r²SCAN+rVV10", "before_relaxation": {"source": "a measured one from the Crystallography Open Database", "space_group": "P-1", "cell": {"a": 5.655, "b": 9.529, "c": 12.369, "alpha": 78.06, "beta": 82.53, "gamma": 75}, "sites": [["Cd", "2i", 0.1398, 0.0686, 0.2495], ["Cd", "2i", 0.2539, 0.4059, 0.9191], ["H", "2i", 0.0845, 0.8422, 0.9538], ["H", "2i", 0.1552, 0.1535, 0.6109], ["H", "2i", 0.2007, 0.7546, 0.8751], ["H", "2i", 0.2095, 0.272, 0.515], ["H", "2i", 0.2313, 0.8389, 0.5815], ["H", "2i", 0.2691, 0.0277, 0.4638], ["H", "2i", 0.3643, 0.8017, 0.6601], ["H", "2i", 0.4017, 0.9535, 0.8805], ["H", "2i", 0.4295, 0.9194, 0.4201], ["H", "2i", 0.4841, 0.0713, 0.8765], ["C", "2i", 0.1689, 0.5495, 0.2636], ["P", "2i", 0.1447, 0.7399, 0.1807], ["P", "2i", 0.3059, 0.3953, 0.1864], ["O", "2i", 0.0413, 0.2451, 0.9017], ["O", "2i", 0.0574, 0.8443, 0.2627], ["O", "2i", 0.1237, 0.8483, 0.8875], ["O", "2i", 0.1304, 0.4209, 0.0961], ["O", "2i", 0.2147, 0.8369, 0.6499], ["O", "2i", 0.2345, 0.1813, 0.5451], ["O", "2i", 0.2838, 0.9664, 0.4225], ["O", "2i", 0.3136, 0.2527, 0.2687], ["O", "2i", 0.3985, 0.7447, 0.1256], ["O", "2i", 0.4395, 0.5892, 0.861], ["O", "2i", 0.4697, 0.018, 0.1286], ["Cl", "2i", 0.1374, 0.4677, 0.6866], ["Cl", "2i", 0.3293, 0.525, 0.3843]]}}, "notes_on_the_results": {"notes": ["DFT reaches this structure both by itself and after a learned potential has taken the relaxation's first steps. No distortion of lower symmetry was looked for, except any that an order of spins or orbitals brings, so the crystal may be unstable against one.", "Through its 6 O, Cd1 shares corners with 2 P. Through its 5 O and 1 Cl, Cd2 shares an edge with 1 Cd, and corners with 5 P. Through its 3 O, P1 shares corners with 3 Cd. Through its 3 O, P2 shares corners with 4 Cd. That count leaves out C.", "The strongest bonds, judged by their lengths, form layers and separate H₂O groups, and the shortest contact between those is H–O at 1.66 Å. Between atoms other than H it is O–O at 2.65 Å.", "The formation energy is relative to hcp Cd, H₂ molecules, graphite, black P (measured enthalpies usually start from red P or else from white P, which lies higher), O₂ molecules and Cl₂ molecules.", "The relaxed crystal is itself among the listed phases, one from the Materials Project, and the Materials Project or the COD lists a sample in its space group.", "No moments survive from a start with parallel spins.", "The band gap is indirect, from the zone-boundary point k = (0.5, 0.5, 0.5) to Γ. The least direct gap lies at Γ. Here k is in the reciprocal axes of the conventional cell."]}, "run_times": {"relaxation_and_ground_state": ["The learned potential PET-MAD, first guess at the structure, which DFT may not use (56 atoms): 20 s on 4 vCPUs (Intel Xeon).", "r²SCAN+rVV10 single point, 2 runs (56 atoms, spin-polarised): 20 s (16 k-points) and 23 s (20 k-points) on 16 vCPUs (AMD EPYC).", "r²SCAN+rVV10 relaxation, 4 runs (56 atoms): from 17 s (12 k-points, 3 steps) to 45 s (20 k-points, 11 steps) on 16 vCPUs (AMD EPYC), summing to 2.1 min.", "r²SCAN+rVV10 single point with band energies, 2 runs (56 atoms, 20 k-points): 27 s (bands at 37 k-points) and 41 s (bands at 92 k-points) on 16 vCPUs (AMD EPYC).", "Together these used 65 vCPU-minutes."]}}